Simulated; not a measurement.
{"formula": "Mg2RhIrSn4", "space_group": "Amm2", "property": "plasma frequency and Fermi velocity", "method": {"name": "r²SCAN", "program": "The DFT code and BoltzTraP2 26.3.1", "known_error": "In our tests on 28 metals, its plasma frequencies missed the measured ones by 13% in the median and were mostly too high, most of all in the magnets Fe and FeSn, at 1.7 and 2.6 times the measured."}, "notes": ["BoltzTraP2 interpolated the bands from 571 irreducible k-points. The sums over the Fermi surface are at 300 K, without spin–orbit coupling. The plasma frequency is Drude's, unscreened. All electrons are taken to have one mean free path λ, which isn't calculated. Correlations that make electrons heavier are left out.", "The remaining notes are on the crystal's structure and ground state.", "r²SCAN puts grey tin, the reference for Sn, about 0.1 eV per atom too far below white tin, the metal (against the real difference in Mehl et al., arXiv:2010.07168). So a metal's formation energy can be about 0.1 eV too high for each Sn atom, as our fit to measured intermetallics also finds, with a wide scatter. That changes its energy above the hull only where elemental Sn is a competing phase."], "values": {"plasma_frequency_eV": 4.13, "rms_fermi_velocity_1e5_m_per_s": 6.62, "resistivity_times_mean_free_path_1e-16_ohm_m2": 20.6, "lowest_plasma_frequency_eV": 3.52, "highest_plasma_frequency_eV": 4.5, "resistivity_times_mean_free_path_along_best_axis_1e-16_ohm_m2": 16.6, "resistivity_times_mean_free_path_along_worst_axis_1e-16_ohm_m2": 26.8}, "structure": {"cell": {"a": 8.13, "b": 4.069, "c": 9.849}, "sites": [["Mg", "2a", 0, 0, 0], ["Mg", "2b", 0.5, 0, 0.1363], ["Rh", "2a", 0, 0, 0.284], ["Ir", "2b", 0.5, 0, 0.8507], ["Sn", "4c", 0.2031, 0, 0.7098], ["Sn", "4c", 0.2955, 0, 0.4246]], "relaxed_in": "r²SCAN", "starting_structure": "a calculated one from the Open Quantum Materials Database"}, "ground_state": {"method": "r²SCAN", "program": "dft", "energy_above_hull_meV_per_atom": 7, "magnetic_order": "none"}, "notes_on_the_results": {"notes": ["The plasma frequency is 4.50 eV along a, 4.30 along b and 3.52 along c, with a root mean square of 4.13. On their own k-mesh, these sums have 0.30 states per eV and atom at the Fermi level.", "The resistivity times λ is 16.6 × 10⁻¹⁶ Ω m² along a, 20.7 along b and 26.8 along c, with a harmonic mean of 20.6."]}, "run_times": {"this_property": ["r²SCAN single point with band energies (8 atoms, 320 k-points, bands at 90 k-points): 30 s on 4 vCPUs (AMD EPYC).", "r²SCAN single point with band energies, 4 runs (8 atoms, 320 k-points): from 20 s (bands at 238 k-points) to 25 s (bands at 320 k-points) on 16 vCPUs (AMD EPYC), summing to 92 s.", "BoltzTraP2, band interpolation and Boltzmann transport, 3 runs (8 atoms, 5 bands): from 9 s (90 irreducible k-points) to 12 s (238 irreducible k-points) on 4 vCPUs (AMD EPYC), summing to 32 s.", "Together these used 29 vCPU-minutes."]}}